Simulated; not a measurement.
{"material": "amorphous Ga₁₃Se₅₅Te₃₂", "nominal_atomic_percent": {"Ga": 13.0, "Se": 55.0, "Te": 32.0}, "how_its_cells_were_made": "A learned potential (a NEP) cooled 6 melts of about 100 atoms (starting temperature 1200 K) at 0.7 K/ps, under 0.3 GPa, and another, PET-MAD, annealed them. VASP, in r²SCAN+rVV10 without spin, then relaxed each glass's atoms and volume at 0 K. The melts were cooled under a load, which was chosen to bring six trial glasses near their measured densities. So fast a quench leaves more disorder than a real glass has, and the composition may really crystallise or unmix.", "cell": "Number 5 of 6. One cell's values scatter about the glass's.", "atoms_in_the_cell": {"Ga": 12, "Se": 54, "Te": 32}, "structure": {"method": "A learned potential's quench, last relaxed in r²SCAN+rVV10 by our DFT code.", "cubic_cell_side_angstrom": 14.464, "positions_angstrom": {"Ga": [[11.37, 10.01, 14.44], [8.37, 1.01, 0.76], [7.37, 13.16, 9.48], [0.39, 10.97, 14.38], [1.82, 0.87, 10.63], [11.98, 13.76, 0.11], [8.6, 1.62, 7.51], [1.01, 14.32, 13.99], [9.25, 12.15, 2.18], [8.32, 1.62, 11.53], [5.24, 1.51, 9.36], [9.18, 12.66, 12.66]], "Se": [[12.65, 12.13, 7.92], [10.75, 10.75, 3.53], [9.07, 11.0, 0.04], [12.77, 11.63, 1.14], [13.59, 7.54, 9.69], [6.22, 1.9, 7.14], [7.51, 14.44, 13.18], [0.44, 12.49, 12.59], [10.24, 14.33, 1.87], [5.27, 13.82, 10.27], [10.38, 6.63, 9.76], [0.17, 8.68, 13.81], [11.15, 9.62, 12.08], [13.01, 8.79, 5.69], [2.2, 11.05, 1.55], [11.59, 3.92, 4.33], [3.51, 6.07, 10.22], [8.14, 11.37, 10.87], [2.88, 0.8, 12.78], [4.16, 5.25, 6.92], [5.8, 5.12, 1.65], [9.18, 0.41, 9.56], [9.74, 3.77, 7.41], [1.4, 13.14, 9.66], [6.47, 3.06, 10.8], [11.78, 0.86, 6.04], [6.8, 7.27, 8.59], [0.02, 2.56, 7.29], [7.59, 4.45, 4.74], [4.72, 9.81, 10.72], [14.19, 6.16, 11.59], [12.82, 13.22, 5.85], [9.16, 3.22, 0.46], [9.41, 0.47, 5.53], [3.62, 8.8, 4.55], [6.98, 12.1, 2.94], [5.58, 7.05, 12.62], [2.52, 13.43, 1.47], [14.13, 2.01, 11.07], [6.97, 8.72, 13.55], [8.12, 6.7, 10.45], [3.0, 2.28, 9.08], [5.71, 10.59, 6.99], [0.32, 10.27, 4.92], [14.1, 6.71, 5.51], [1.55, 13.8, 7.38], [11.21, 8.11, 1.44], [0.78, 4.38, 13.93], [3.81, 13.84, 6.78], [6.38, 1.41, 2.08], [11.29, 13.62, 12.33], [10.24, 11.79, 7.46], [3.26, 7.07, 1.09], [13.64, 0.97, 0.52]], "Te": [[0.97, 7.93, 1.67], [12.82, 1.4, 8.91], [1.47, 10.68, 7.14], [4.21, 11.34, 12.61], [8.85, 9.76, 4.91], [4.72, 3.21, 12.93], [5.1, 9.92, 0.36], [2.53, 8.41, 10.26], [7.34, 12.57, 6.89], [3.19, 4.43, 0.99], [4.07, 11.66, 5.36], [6.68, 4.83, 7.59], [3.09, 2.08, 4.96], [5.78, 7.43, 4.76], [9.59, 5.54, 3.84], [6.78, 5.07, 13.78], [0.28, 4.95, 7.97], [2.99, 8.35, 7.3], [10.06, 3.31, 12.46], [11.14, 4.1, 9.52], [10.07, 7.83, 6.57], [0.92, 13.67, 3.52], [0.76, 1.9, 3.41], [11.38, 6.42, 13.99], [13.35, 9.83, 10.87], [7.58, 8.22, 2.84], [12.86, 4.24, 0.36], [3.82, 4.67, 4.43], [9.51, 9.76, 8.73], [1.4, 4.42, 10.63], [6.58, 14.35, 4.09], [13.34, 5.44, 3.29]]}}, "density": {"method": "The volume that VASP's r²SCAN+rVV10 gave after the learned potential's quench.", "known_error": "It was about 4% under the measured density in 32 chalcogenide glasses and films.", "g_per_cm3": 5.04}, "thermal_conductivity": {"method": "Calculated by the harmonic theory of Allen and Feldman, in r²SCAN+rVV10 without spin, by our plane-wave PAW DFT code. That relaxed the cell's atoms again at its volume, to 0.003 eV/Å, and found its force constants by perturbation theory, at 420 eV and Γ. They were interpolated to 4×4×4 wavevectors. The long-ranged forces of the Born charges are left out in this cell, where the filled and empty levels at that k-point, which may be a defect's, lie within 0.5 eV, and the levels there are smeared by 0.05 eV. A mode's diffusivity sums its couplings to the others by the heat flux, and we gave that sum's delta function a Gaussian's standard deviation of 0.33 meV, which is four spacings of the lower half of the modes. The modes have Bose–Einstein statistics, and the structure is frozen at every temperature. Anharmonicity, the long free paths of sound waves, any electrons' heat and a film's interfaces are left out.", "known_error": "It usually reads low, and it failed its check on changes. For about 35 chalcogenide glasses and films at room temperature, it gave a median of about 0.75 of the measured value, and 0.6 to 1.15 for eight in ten. Most bulk selenides read about 0.7, as did Ge₂Sb₂Te₅, the best-measured film, while one laboratory's films and two Te-rich glasses mostly read high. It followed the changes among bulk Ge–Ga–Se glasses, but among like tellurides it did worse than assuming none. Other temperatures are unchecked, and many such glasses soften or crystallise below 600 K.", "at_300_k_w_per_m_k": 0.144, "along_x_y_and_z_at_300_k_w_per_m_k": [0.139, 0.162, 0.131], "by_temperature_w_per_m_k": {"100 K": 0.134, "150 K": 0.14, "200 K": 0.142, "250 K": 0.143, "300 K": 0.144, "400 K": 0.145, "500 K": 0.145, "600 K": 0.145}}, "run_times": ["r²SCAN+rVV10 relaxation, perturbation theory and Allen–Feldman sums in our DFT code (98 atoms): 3,390 s on 16 vCPUs (AMD EPYC)."]}